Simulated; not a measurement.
{"formula": "CsYMo2O8", "space_group": "P2/c", "property": "dielectric response", "method": {"name": "r²SCAN perturbation theory, at 0 K", "program": "dft", "known_error": "In our tests against measurements, in r²SCAN, electronic permittivities under 5, in transition metals' compounds, were typically 10% off (4 crystals), and static ones under 20 were 4% off (85, mostly measured at room temperature)."}, "notes": ["The indices and the reflectance, at normal incidence, hold well below the gap and above the vibrations, and the polarisability is by Clausius and Mossotti's relation. A single permittivity is a mean over directions, and the single index and the reflectance follow from the mean electronic permittivity. The principal indices are listed lowest first, and the birefringence is their spread.", "Tensors have x along a and y in the plane of a and b, and a Born tensor is that of the atom at its site's listed position, with a row for each direction of the field. An element's sites are numbered in the structure's order.", "The listed frequencies are harmonic, at Γ and transverse, with each degenerate set given once. Stability away from Γ wasn't calculated.", "The remaining notes are on the crystal's structure and ground state.", "In a wide-gap oxide of Ti, V, Nb, Ta, Mo or W, the gap in r²SCAN is typically 0 to 15% below the measured edge of absorption, by our tests."], "values": {"static_permittivity": 10.4, "electronic_permittivity": 3.43, "ionic_permittivity": 6.92, "refractive_index": 1.85, "principal_refractive_indices": [1.817, 1.86, 1.879], "birefringence": 0.062, "reflectance_below_the_gap": 0.089, "electronic_polarisability_Å3_per_formula_unit": 20.8, "static_permittivity_tensor": [[8.04, 0, 0], [0, 10.8, 0], [0, 0, 12.3]], "electronic_permittivity_tensor": [[3.3, 0, 0.01], [0, 3.46, 0], [0.01, 0, 3.53]], "born_charges_e": [{"site": "Cs", "mean": 1.49, "tensor": [[1.87, 0, 0.01], [0, 1.43, 0], [0.05, 0, 1.19]]}, {"site": "Y", "mean": 4.16, "tensor": [[3.24, 0, -0.06], [0, 5.17, 0], [-0.03, 0, 4.08]]}, {"site": "Mo", "mean": 4.41, "tensor": [[4.05, -0.35, 0.03], [0.27, 4.09, 0.01], [0, -0.01, 5.08]]}, {"site": "O1", "mean": -1.5, "tensor": [[-2.62, -0.91, -0.1], [-0.88, -1.04, -0.02], [-0.12, -0.02, -0.84]]}, {"site": "O2", "mean": -1.87, "tensor": [[-1.14, 0.38, 0.34], [0.49, -1.91, -1.08], [0.51, -1.18, -2.55]]}, {"site": "O3", "mean": -1.84, "tensor": [[-0.97, 0.31, -0.23], [0.39, -1.89, 1.12], [-0.38, 1.21, -2.67]]}, {"site": "O4", "mean": -2.03, "tensor": [[-1.88, 1.0, -0.01], [1.26, -2.55, 0.06], [-0.02, 0.06, -1.65]]}], "infrared_active_frequencies_cm-1": [50, 51, 67, 95, 102, 110, 132, 154, 167, 172, 182, 191, 197, 222, 252, 260, 300, 329, 353, 377, 380, 382, 404, 446, 453, 706, 726, 763, 833, 853, 878, 930, 931], "permittivity_that_each_adds": [0.67, 0.34, 1.14, 1.02, 0.0, 0.13, 0.01, 0.85, 0.0, 0.0, 0.0, 0.95, 0.03, 0.02, 0.29, 0.0, 0.0, 0.08, 0.14, 0.04, 0.12, 0.0, 0.02, 0.06, 0.0, 0.24, 0.1, 0.35, 0.1, 0.11, 0.0, 0.0, 0.05], "other_optical_frequencies_cm-1": [36, 44, 60, 70, 85, 89, 98, 121, 135, 147, 152, 159, 167, 222, 223, 227, 249, 268, 320, 327, 351, 355, 357, 371, 395, 397, 414, 423, 732, 741, 756, 827, 868, 877, 950, 970], "highest_polar_longitudinal_frequency_cm-1": 966}, "structure": {"cell": {"a": 9.654, "b": 5.036, "c": 8.002, "beta": 93.01}, "sites": [["Cs", "2e", 0, 0.0602, 0.25], ["Y", "2f", 0.5, -0.0013, 0.25], ["Mo", "4g", 0.3064, 0.4783, 0.4874], ["O", "4g", 0.1421, 0.3883, 0.9746], ["O", "4g", 0.3161, 0.26, 0.3137], ["O", "4g", 0.3157, 0.2632, 0.6637], ["O", "4g", 0.434, 0.2503, 0.9959]], "relaxed_in": "r²SCAN", "starting_structure": "a calculated one from the Materials Project"}, "ground_state": {"method": "r²SCAN", "program": "dft", "energy_above_hull_meV_per_atom": 0, "magnetic_order": "none"}, "notes_on_the_results": {"notes": ["Of the 6.92 that the ions add to the mean permittivity, 1.14 comes from the vibration at 67 cm⁻¹ (kinetic energy 71% Cs and 16% O), 1.02 from that at 95 cm⁻¹ (90% O) and 0.95 from that at 191 cm⁻¹ (59% Y, 21% Mo and 20% O). The lowest vibration that adds 0.1 or more is at 50 cm⁻¹ (75% Cs and 11% Mo), and adds 0.67. The polar vibrations' mean frequency, weighted by what each adds and taken over inverse squares, is 90 cm⁻¹.", "The lowest optical vibration's kinetic energy is 97% Cs, and the highest one's 86% O and 14% Mo.", "The structure's symmetry forbids piezoelectricity."]}, "run_times": {"this_property": ["r²SCAN DFPT Γ-point phonons, permittivity and Born charges with their ground state (24 atoms, 24 k-points, further k-points of its own for the field's response): 58 s on 16 vCPUs (AMD EPYC)."]}}